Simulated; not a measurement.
{"material": "amorphous Si₂Ta₂O₉ on InGaP₂", "family": "amorphous insulators on silicon, germanium and other cubic channels", "design": {"channel": "InGaP2", "host": "Ta", "guest": "Si", "share": 0.5, "nitrogen": 0}, "what": "one periodic stack of amorphous Si₂Ta₂O₉ and InGaP₂(001), with two interfaces", "formula": "Ga24In24Ta20O102P40Si20", "method": "A stack is periodic, with two abrupt interfaces on InGaP₂(001), and has no native oxide, interlayer, hydrogen or fixed charge. Both of the channel's faces end in Ga and In. The insulator has just enough extra anions to take the electrons of the faces' cut bonds. The channel is an unstrained, ordered cell of eight atoms, and not a random alloy. The insulator was melted and quenched between the faces by the learned potential PET-MAD, with every mass set to 25 u, under restraints that keep the channel whole, its back bonds free of anions, the anions apart and the film unpolarised. Then r²SCAN relaxed it for up to about eight steps at one k-point, with the channel's inner planes held, and lined up the two sides by the potentials at their atoms. The insulator's edges are medians over 6 cells of the glass alone, which PET-MAD quenched and r²SCAN relaxed. They are from PBE0 with 1/ε∞ of exact exchange, in one snapshot of PET-MAD's zero-point and 300 K vibrations. The channel's edges are HSE06's at r²SCAN's lattice, with the valence edge raised as spin–orbit coupling raises r²SCAN's. The code is our DFT code, but for the channel's lattice and spin–orbit shift and the glass's ε∞, which are VASP's.", "check_against_measurements": {"summary": "This method failed its check, against internal photoemission from one group on 12 channels and photoemission from seven groups on silicon. Between channels, a change in the insulator's conduction edge over the channel's valence edge was 0.68 eV off (root mean square), where 0.5 was allowed and predicting no change gives 0.70. A change of insulator was 0.69 eV off for electrons, against 0.64, and 0.87 for holes, against 0.92. Without silica, both were about twice as far off as predicting no change. Against internal photoemission, the conduction edges of insulators other than silica lay 0.5 eV too low on silicon, on average, and 0.5 eV too high on germanium. Barriers for holes were 0.7 eV too high on average, and Al₂O₃'s and HfO₂'s on silicon 0.9 to 2.3 eV too high. Nine of the alloy channels weren't compared, SiGe among them. The channel's gap, which the barrier for electrons subtracts, is unchecked, as are the density, the permittivity and the bonds.", "properties": {}}, "caveats": ["The potential feels no long-range field, and it sets where the ions near the interface end up, and so the interface's dipole. Melting eight pairs again in r²SCAN moved their mean barriers by up to 0.7 eV, and the standard errors leave that out.", "A stack has a gap if r²SCAN gives it over 0.3 eV at its one k-point. The others are averaged in, and the mean is unsound if they are the majority.", "By our own rule, a cell is partly crystallised if its cations' strongest Bragg peak is over half a perfect crystal's. Glassy ones have 0.15 to 0.4 of it, and some lie between.", "The hybrid's gaps of these glasses can miss those of real films by about 2 eV either way. Silica's is 9.9 eV against a measured 8.9 (Afanas'ev and Stesmans, 2000)."], "this_stack": {"electron_barrier_ev": 1.803, "hole_barrier_ev": 3.211, "r2scan_gap_at_one_k_point_ev": 2.172}, "mean_of_all_stacks": {"electron_barrier_ev": 1.655, "hole_barrier_ev": 3.36, "percent_with_a_gap": 100.0}, "partly_crystallised": false, "strongest_bragg_peak_of_the_cations": 0.218, "mean_atom_of_the_channel_faces": {"bonds_to_insulator_anions": 2.375, "bonds_to_insulator_cations": 0.0, "bonds_along_the_face": 0.0, "share_with_under_four_bonds": 0.062}, "largest_force_left_ev_angstrom": 0.07, "quench_ps": 13.8, "structure_from_learned_potential": {"lattice_angstrom": [[11.355, 0.0, 0.0], [0.0, 11.355, 0.0], [0.0, 0.0, 32.843]], "sites_fractional": [["Ga", 0.0071, 0.0412, 0.4259], ["In", 0.2665, 0.2737, 0.4252], ["Ga", 0.0015, 0.5162, 0.4232], ["In", 0.238, 0.7551, 0.4305], ["Ga", 0.5198, 0.0074, 0.4299], ["In", 0.7361, 0.2579, 0.4259], ["Ga", 0.4997, 0.5225, 0.438], ["In", 0.7055, 0.7481, 0.4543], ["P", 0.1214, 0.3856, 0.3842], ["P", 0.399, 0.1335, 0.3891], ["P", 0.1069, 0.8863, 0.3902], ["P", 0.387, 0.6379, 0.3906], ["P", 0.6071, 0.3951, 0.3898], ["P", 0.8811, 0.1429, 0.3833], ["P", 0.6245, 0.8669, 0.3919], ["P", 0.8732, 0.6466, 0.3917], ["Ga", 0.0067, 0.2581, 0.3432], ["In", 0.2547, 0.0053, 0.3473], ["Ga", 0.9952, 0.7507, 0.3466], ["In", 0.2597, 0.5109, 0.3445], ["Ga", 0.505, 0.2579, 0.3451], ["In", 0.7512, 0.9975, 0.3462], ["Ga", 0.5048, 0.7545, 0.3465], ["In", 0.7579, 0.5101, 0.3469], ["P", 0.1144, 0.125, 0.3025], ["P", 0.3856, 0.375, 0.3025], ["P", 0.1144, 0.625, 0.3025], ["P", 0.3856, 0.875, 0.3025], ["P", 0.6144, 0.125, 0.3025], ["P", 0.8856, 0.375, 0.3025], ["P", 0.6144, 0.625, 0.3025], ["P", 0.8856, 0.875, 0.3025], ["Ga", 0.0, 0.0, 0.2593], ["In", 0.25, 0.25, 0.2593], ["Ga", 0.0, 0.5, 0.2593], ["In", 0.25, 0.75, 0.2593], ["Ga", 0.5, 0.0, 0.2593], ["In", 0.75, 0.25, 0.2593], ["Ga", 0.5, 0.5, 0.2593], ["In", 0.75, 0.75, 0.2593], ["P", 0.1144, 0.375, 0.2161], ["P", 0.3856, 0.125, 0.2161], ["P", 0.1144, 0.875, 0.2161], ["P", 0.3856, 0.625, 0.2161], ["P", 0.6144, 0.375, 0.2161], ["P", 0.8856, 0.125, 0.2161], ["P", 0.6144, 0.875, 0.2161], ["P", 0.8856, 0.625, 0.2161], ["Ga", 0.0, 0.25, 0.1729], ["In", 0.25, 0.0, 0.1729], ["Ga", 0.0, 0.75, 0.1729], ["In", 0.25, 0.5, 0.1729], ["Ga", 0.5, 0.25, 0.1729], ["In", 0.75, 0.0, 0.1729], ["Ga", 0.5, 0.75, 0.1729], ["In", 0.75, 0.5, 0.1729], ["P", 0.1144, 0.125, 0.1296], ["P", 0.3856, 0.375, 0.1296], ["P", 0.1144, 0.625, 0.1296], ["P", 0.3856, 0.875, 0.1296], ["P", 0.6144, 0.125, 0.1296], ["P", 0.8856, 0.375, 0.1296], ["P", 0.6144, 0.625, 0.1296], ["P", 0.8856, 0.875, 0.1296], ["Ga", 0.9935, 0.0034, 0.0844], ["In", 0.2499, 0.2495, 0.0875], ["Ga", 0.9971, 0.5056, 0.0875], ["In", 0.2432, 0.755, 0.0878], ["Ga", 0.5003, 0.002, 0.0873], ["In", 0.749, 0.2508, 0.0862], ["Ga", 0.502, 0.5006, 0.0874], ["In", 0.7484, 0.7545, 0.0855], ["P", 0.1266, 0.3926, 0.0491], ["P", 0.3779, 0.1157, 0.0454], ["P", 0.1109, 0.8746, 0.0419], ["P", 0.384, 0.6273, 0.0472], ["P", 0.6149, 0.3796, 0.042], ["P", 0.8741, 0.1262, 0.0402], ["P", 0.6249, 0.893, 0.0411], ["P", 0.8819, 0.6281, 0.0428], ["Ga", 0.0026, 0.2671, 0.0128], ["In", 0.2593, 0.9777, 0.9974], ["Ga", 0.0149, 0.7349, 0.9984], ["In", 0.259, 0.5116, 0.9972], ["Ga", 0.4866, 0.2526, 0.0068], ["In", 0.7153, 0.0344, 0.9853], ["Ga", 0.4707, 0.7852, 0.0144], ["In", 0.7654, 0.4878, 0.9977], ["O", 0.1906, 0.591, 0.824], ["O", 0.8871, 0.7181, 0.743], ["O", 0.2914, 0.8636, 0.5699], ["O", 0.3969, 0.4107, 0.4611], ["O", 0.2271, 0.5019, 0.5124], ["O", 0.7184, 0.7632, 0.6327], ["Si", 0.0243, 0.9573, 0.6787], ["Si", 0.689, 0.4051, 0.7848], ["Ta", 0.9559, 0.3306, 0.7405], ["O", 0.6891, 0.7681, 0.7092], ["O", 0.3056, 0.8246, 0.6488], ["O", 0.356, 0.384, 0.7512], ["O", 0.7102, 0.9001, 0.4941], ["Ta", 0.5301, 0.6409, 0.5444], ["O", 0.1412, 0.8911, 0.6942], ["O", 0.9917, 0.816, 0.9519], ["O", 0.7868, 0.251, 0.4864], ["Si", 0.825, 0.6029, 0.8208], ["O", 0.582, 0.6879, 0.8943], ["Si", 0.0676, 0.2765, 0.8737], ["O", 0.4076, 0.9796, 0.8876], ["O", 0.9593, 0.5524, 0.8158], ["Si", 0.9084, 0.0266, 0.7611], ["O", 0.7201, 0.3499, 0.5686], ["O", 0.0918, 0.5994, 0.9774], ["Ta", 0.2592, 0.3195, 0.7928], ["O", 0.3748, 0.7322, 0.8107], ["O", 0.7907, 0.5709, 0.8677], ["O", 0.8111, 0.3457, 0.772], ["O", 0.1172, 0.3804, 0.8408], ["O", 0.7229, 0.3199, 0.6431], ["O", 0.389, 0.334, 0.8337], ["O", 0.7055, 0.5599, 0.6674], ["O", 0.1877, 0.2308, 0.8956], ["O", 0.281, 0.6127, 0.6694], ["O", 0.4665, 0.5878, 0.7554], ["Si", 0.4514, 0.7238, 0.7689], ["O", 0.9715, 0.2889, 0.6851], ["Si", 0.1584, 0.6216, 0.4998], ["O", 0.3838, 0.5789, 0.9542], ["O", 0.953, 0.4974, 0.7279], ["O", 0.955, 0.6536, 0.6679], ["Ta", 0.3521, 0.914, 0.5174], ["O", 0.1258, 0.1372, 0.4449], ["Si", 0.6501, 0.6932, 0.6702], ["O", 0.4783, 0.926, 0.6119], ["O", 0.6937, 0.6364, 0.546], ["O", 0.444, 0.5156, 0.5258], ["O", 0.7771, 0.1009, 0.5492], ["O", 0.797, 0.8084, 0.9144], ["Si", 0.8985, 0.341, 0.4942], ["O", 0.2431, 0.7418, 0.4946], ["O", 0.6275, 0.3538, 0.8262], ["O", 0.9442, 0.9652, 0.7189], ["O", 0.001, 0.2515, 0.5104], ["O", 0.9505, 0.882, 0.6447], ["Ta", 0.749, 0.2111, 0.5948], ["O", 0.2622, 0.1691, 0.7889], ["O", 0.9205, 0.3965, 0.4493], ["Si", 0.2994, 0.6647, 0.8444], ["Si", 0.4811, 0.0573, 0.592], ["O", 0.5791, 0.1705, 0.9691], ["Si", 0.0763, 0.5246, 0.8424], ["O", 0.0563, 0.0842, 0.6605], ["O", 0.3593, 0.3296, 0.5487], ["O", 0.5202, 0.4011, 0.8968], ["Si", 0.0219, 0.023, 0.8466], ["O", 0.3592, 0.1331, 0.946], ["O", 0.8462, 0.679, 0.4861], ["Ta", 0.488, 0.5571, 0.9136], ["Ta", 0.7454, 0.7983, 0.7626], ["O", 0.3621, 0.785, 0.7354], ["Ta", 0.2415, 0.758, 0.6973], ["Si", 0.0199, 0.2154, 0.6457], ["Ta", 0.8755, 0.618, 0.5361], ["O", 0.6446, 0.0991, 0.454], ["O", 0.9827, 0.3472, 0.9039], ["O", 0.1291, 0.1848, 0.9839], ["Si", 0.5164, 0.3199, 0.8551], ["O", 0.9101, 0.2021, 0.6134], ["O", 0.1045, 0.3415, 0.7639], ["Ta", 0.1433, 0.1644, 0.5048], ["O", 0.2486, 0.761, 0.8769], ["Si", 0.977, 0.6343, 0.7169], ["Ta", 0.2826, 0.2731, 0.5964], ["Ta", 0.4139, 0.5517, 0.6426], ["Ta", 0.2552, 0.9228, 0.8894], ["Ta", 0.7662, 0.0504, 0.4945], ["O", 0.5914, 0.3956, 0.7495], ["O", 0.8824, 0.4514, 0.5246], ["O", 0.1146, 0.6738, 0.7241], ["O", 0.5591, 0.5203, 0.6024], ["O", 0.4211, 0.688, 0.5951], ["O", 0.4463, 0.0341, 0.5436], ["O", 0.5427, 0.189, 0.8748], ["O", 0.1162, 0.607, 0.4515], ["O", 0.0467, 0.6298, 0.5292], ["O", 0.0057, 0.1652, 0.8523], ["O", 0.213, 0.0078, 0.5078], ["O", 0.8016, 0.7419, 0.8151], ["O", 0.4772, 0.7865, 0.5261], ["O", 0.3591, 0.3373, 0.9833], ["Si", 0.9071, 0.9011, 0.926], ["O", 0.778, 0.9593, 0.7674], ["O", 0.5795, 0.6223, 0.4723], ["O", 0.9781, 0.9854, 0.8021], ["O", 0.14, 0.2775, 0.6297], ["O", 0.0551, 0.5623, 0.8891], ["O", 0.9256, 0.1648, 0.7556], ["O", 0.6438, 0.5595, 0.9507], ["O", 0.1824, 0.187, 0.56], ["O", 0.9628, 0.9446, 0.8824], ["O", 0.3302, 0.4234, 0.6196], ["O", 0.388, 0.8624, 0.9779], ["O", 0.5114, 0.6834, 0.6666], ["Ta", 0.7122, 0.4681, 0.6175], ["O", 0.8451, 0.5612, 0.6006], ["O", 0.6195, 0.9805, 0.9305], ["Si", 0.3758, 0.8245, 0.6068], ["O", 0.5787, 0.7843, 0.7773], ["O", 0.4113, 0.9327, 0.4629], ["Ta", 0.0119, 0.486, 0.9398], ["O", 0.726, 0.5428, 0.7923], ["O", 0.9075, 0.7595, 0.5711], ["O", 0.1695, 0.41, 0.9488], ["O", 0.8618, 0.0128, 0.9506], ["O", 0.6049, 0.1229, 0.6022], ["O", 0.1914, 0.9618, 0.9376], ["Ta", 0.8805, 0.7405, 0.6258], ["Si", 0.3426, 0.4165, 0.5089], ["O", 0.3816, 0.5754, 0.8693], ["O", 0.2496, 0.2821, 0.4888], ["O", 0.8663, 0.5784, 0.9449], ["Si", 0.47, 0.4571, 0.7355], ["O", 0.1634, 0.9949, 0.8498], ["O", 0.3821, 0.1488, 0.6116], ["Ta", 0.2406, 0.2516, 0.9507], ["Ta", 0.5084, 0.0879, 0.9188], ["Ta", 0.7396, 0.6564, 0.9124], ["O", 0.916, 0.0254, 0.4732], ["O", 0.9258, 0.3847, 0.9812], ["O", 0.4684, 0.4584, 0.6865]]}, "structure_after_r2scan": {"lattice_angstrom": [[11.355, 0.0, 0.0], [0.0, 11.355, 0.0], [0.0, 0.0, 32.843]], "sites_fractional": [["Ga", 0.0066, 0.0279, 0.4223], ["In", 0.264, 0.2646, 0.424], ["Ga", 0.9991, 0.5037, 0.4244], ["In", 0.2557, 0.7641, 0.4317], ["Ga", 0.5093, 0.9884, 0.4296], ["In", 0.7284, 0.2399, 0.4255], ["Ga", 0.494, 0.5054, 0.4354], ["In", 0.7173, 0.7261, 0.4492], ["P", 0.1174, 0.3773, 0.384], ["P", 0.3974, 0.1245, 0.3888], ["P", 0.1087, 0.8739, 0.3893], ["P", 0.3852, 0.6306, 0.3903], ["P", 0.6062, 0.3837, 0.3893], ["P", 0.8779, 0.1351, 0.382], ["P", 0.6202, 0.8553, 0.3911], ["P", 0.874, 0.638, 0.3919], ["Ga", 0.0025, 0.2536, 0.3427], ["In", 0.2508, 0.0007, 0.347], ["Ga", 0.9942, 0.7466, 0.3461], ["In", 0.2543, 0.5059, 0.3449], ["Ga", 0.5012, 0.2519, 0.3447], ["In", 0.7449, 0.9908, 0.346], ["Ga", 0.5008, 0.7488, 0.3455], ["In", 0.754, 0.5049, 0.3469], ["P", 0.1144, 0.125, 0.3025], ["P", 0.3856, 0.375, 0.3025], ["P", 0.1144, 0.625, 0.3025], ["P", 0.3856, 0.875, 0.3025], ["P", 0.6144, 0.125, 0.3025], ["P", 0.8856, 0.375, 0.3025], ["P", 0.6144, 0.625, 0.3025], ["P", 0.8856, 0.875, 0.3025], ["Ga", 0.0, 0.0, 0.2593], ["In", 0.25, 0.25, 0.2593], ["Ga", 0.0, 0.5, 0.2593], ["In", 0.25, 0.75, 0.2593], ["Ga", 0.5, 0.0, 0.2593], ["In", 0.75, 0.25, 0.2593], ["Ga", 0.5, 0.5, 0.2593], ["In", 0.75, 0.75, 0.2593], ["P", 0.1144, 0.375, 0.2161], ["P", 0.3856, 0.125, 0.2161], ["P", 0.1144, 0.875, 0.2161], ["P", 0.3856, 0.625, 0.2161], ["P", 0.6144, 0.375, 0.2161], ["P", 0.8856, 0.125, 0.2161], ["P", 0.6144, 0.875, 0.2161], ["P", 0.8856, 0.625, 0.2161], ["Ga", 0.0, 0.25, 0.1729], ["In", 0.25, 0.0, 0.1729], ["Ga", 0.0, 0.75, 0.1729], ["In", 0.25, 0.5, 0.1729], ["Ga", 0.5, 0.25, 0.1729], ["In", 0.75, 0.0, 0.1729], ["Ga", 0.5, 0.75, 0.1729], ["In", 0.75, 0.5, 0.1729], ["P", 0.1144, 0.125, 0.1296], ["P", 0.3856, 0.375, 0.1296], ["P", 0.1144, 0.625, 0.1296], ["P", 0.3856, 0.875, 0.1296], ["P", 0.6144, 0.125, 0.1296], ["P", 0.8856, 0.375, 0.1296], ["P", 0.6144, 0.625, 0.1296], ["P", 0.8856, 0.875, 0.1296], ["Ga", 0.9957, 0.9996, 0.0845], ["In", 0.2521, 0.2468, 0.0878], ["Ga", 0.9992, 0.5025, 0.0876], ["In", 0.2459, 0.7526, 0.0871], ["Ga", 0.5011, 0.9995, 0.0877], ["In", 0.7507, 0.2483, 0.0862], ["Ga", 0.5027, 0.499, 0.087], ["In", 0.7514, 0.7506, 0.0859], ["P", 0.1275, 0.388, 0.0487], ["P", 0.3753, 0.1081, 0.0459], ["P", 0.11, 0.868, 0.0409], ["P", 0.3844, 0.6225, 0.0456], ["P", 0.6129, 0.373, 0.0416], ["P", 0.8736, 0.1193, 0.0403], ["P", 0.6249, 0.8871, 0.0424], ["P", 0.8807, 0.6199, 0.0426], ["Ga", 0.0027, 0.2594, 0.0139], ["In", 0.2587, 0.9702, 0.9956], ["Ga", 0.0143, 0.722, 0.9986], ["In", 0.2606, 0.5016, 0.9957], ["Ga", 0.4854, 0.2413, 0.0069], ["In", 0.7135, 0.024, 0.9869], ["Ga", 0.4732, 0.7804, 0.0133], ["In", 0.7655, 0.4778, 0.9973], ["O", 0.1897, 0.5655, 0.8223], ["O", 0.8918, 0.678, 0.7413], ["O", 0.2999, 0.831, 0.5694], ["O", 0.3924, 0.3937, 0.4591], ["O", 0.2337, 0.4887, 0.5119], ["O", 0.7077, 0.7174, 0.6303], ["Si", 0.0221, 0.9124, 0.6782], ["Si", 0.6877, 0.367, 0.7838], ["Ta", 0.956, 0.2927, 0.7389], ["O", 0.6953, 0.7261, 0.7065], ["O", 0.3385, 0.7895, 0.6481], ["O", 0.3526, 0.3441, 0.7528], ["O", 0.7155, 0.8759, 0.489], ["Ta", 0.5349, 0.6236, 0.5326], ["O", 0.1376, 0.8324, 0.6754], ["O", 0.9848, 0.7988, 0.952], ["O", 0.7824, 0.231, 0.4855], ["Si", 0.824, 0.5673, 0.8203], ["O", 0.5813, 0.6625, 0.8905], ["Si", 0.0651, 0.2566, 0.8754], ["O", 0.4011, 0.959, 0.888], ["O", 0.9586, 0.5185, 0.8148], ["Si", 0.9168, 0.988, 0.7596], ["O", 0.7374, 0.3132, 0.5688], ["O", 0.0916, 0.5873, 0.9761], ["Ta", 0.2569, 0.284, 0.7951], ["O", 0.3773, 0.7011, 0.8086], ["O", 0.7905, 0.5418, 0.8676], ["O", 0.8097, 0.3077, 0.7702], ["O", 0.1183, 0.3558, 0.8414], ["O", 0.7317, 0.2737, 0.643], ["O", 0.3873, 0.3037, 0.8352], ["O", 0.7151, 0.5172, 0.6687], ["O", 0.1845, 0.2093, 0.8971], ["O", 0.2788, 0.5776, 0.6611], ["O", 0.462, 0.5485, 0.7549], ["Si", 0.4506, 0.6869, 0.7664], ["O", 0.9782, 0.2558, 0.6831], ["Si", 0.1583, 0.6038, 0.4985], ["O", 0.3845, 0.5665, 0.9525], ["O", 0.9588, 0.4596, 0.7262], ["O", 0.9575, 0.6165, 0.6659], ["Ta", 0.3412, 0.8886, 0.5166], ["O", 0.1278, 0.1209, 0.4416], ["Si", 0.6512, 0.6467, 0.6695], ["O", 0.495, 0.8926, 0.6052], ["O", 0.6923, 0.6136, 0.5449], ["O", 0.4535, 0.4844, 0.5246], ["O", 0.7855, 0.0677, 0.5463], ["O", 0.7919, 0.7906, 0.913], ["Si", 0.894, 0.3217, 0.4922], ["O", 0.2397, 0.7275, 0.4947], ["O", 0.6253, 0.3166, 0.8251], ["O", 0.9908, 0.9155, 0.7261], ["O", 0.9984, 0.233, 0.5069], ["O", 0.9184, 0.8514, 0.6508], ["Ta", 0.7592, 0.1719, 0.5936], ["O", 0.2631, 0.1342, 0.7916], ["O", 0.9117, 0.3813, 0.4475], ["Si", 0.2992, 0.6386, 0.8429], ["Si", 0.4862, 0.0255, 0.5873], ["O", 0.5742, 0.1535, 0.9697], ["Si", 0.0767, 0.4995, 0.8417], ["O", 0.05, 0.0425, 0.6624], ["O", 0.358, 0.3018, 0.5465], ["O", 0.5235, 0.3795, 0.8956], ["Si", 0.0167, 0.0047, 0.8481], ["O", 0.3521, 0.1119, 0.9483], ["O", 0.8446, 0.6522, 0.4865], ["Ta", 0.4882, 0.5355, 0.9124], ["Ta", 0.7491, 0.7585, 0.7597], ["O", 0.3621, 0.745, 0.7325], ["Ta", 0.2488, 0.7166, 0.6911], ["Si", 0.025, 0.1737, 0.6457], ["Ta", 0.8778, 0.5938, 0.5367], ["O", 0.6371, 0.079, 0.4534], ["O", 0.981, 0.3308, 0.9046], ["O", 0.1276, 0.1733, 0.9854], ["Si", 0.516, 0.2908, 0.856], ["O", 0.9206, 0.1622, 0.6115], ["O", 0.0997, 0.2977, 0.7654], ["Ta", 0.1386, 0.1446, 0.5015], ["O", 0.2484, 0.7377, 0.874], ["Si", 0.9831, 0.5964, 0.7147], ["Ta", 0.2841, 0.2356, 0.5939], ["Ta", 0.4196, 0.5064, 0.64], ["Ta", 0.2505, 0.8989, 0.8885], ["Ta", 0.7658, 0.0277, 0.4913], ["O", 0.5894, 0.3592, 0.7484], ["O", 0.8819, 0.4288, 0.5239], ["O", 0.1206, 0.6365, 0.7207], ["O", 0.5641, 0.4587, 0.6079], ["O", 0.4421, 0.654, 0.5903], ["O", 0.4429, 0.0081, 0.5394], ["O", 0.5392, 0.1622, 0.8773], ["O", 0.1155, 0.5909, 0.4511], ["O", 0.0477, 0.6079, 0.529], ["O", 0.0017, 0.1472, 0.8532], ["O", 0.2052, 0.9844, 0.5061], ["O", 0.8023, 0.7061, 0.813], ["O", 0.4756, 0.7712, 0.5196], ["O", 0.3609, 0.3257, 0.9815], ["Si", 0.8996, 0.8836, 0.9266], ["O", 0.7871, 0.9187, 0.7595], ["O", 0.5783, 0.6056, 0.4701], ["O", 0.9657, 0.9646, 0.805], ["O", 0.1486, 0.2283, 0.6299], ["O", 0.0549, 0.5431, 0.8877], ["O", 0.9208, 0.1241, 0.7487], ["O", 0.6431, 0.5445, 0.9497], ["O", 0.1783, 0.1631, 0.5567], ["O", 0.9578, 0.9281, 0.8838], ["O", 0.3277, 0.3852, 0.6173], ["O", 0.3967, 0.8642, 0.9768], ["O", 0.5132, 0.6321, 0.6677], ["Ta", 0.7197, 0.4238, 0.6192], ["O", 0.8426, 0.5302, 0.5987], ["O", 0.6149, 0.9577, 0.9331], ["Si", 0.3951, 0.7879, 0.6038], ["O", 0.5804, 0.7446, 0.7731], ["O", 0.3897, 0.9035, 0.4575], ["Ta", 0.0108, 0.4731, 0.9395], ["O", 0.7262, 0.5044, 0.7919], ["O", 0.9077, 0.7333, 0.5731], ["O", 0.1681, 0.3956, 0.9484], ["O", 0.8548, 0.9958, 0.9509], ["O", 0.6084, 0.0931, 0.5967], ["O", 0.1872, 0.9328, 0.9369], ["Ta", 0.8718, 0.7049, 0.6266], ["Si", 0.343, 0.3951, 0.5081], ["O", 0.3788, 0.5485, 0.8685], ["O", 0.2437, 0.2658, 0.4873], ["O", 0.8653, 0.565, 0.9441], ["Si", 0.4649, 0.4174, 0.7357], ["O", 0.1574, 0.9747, 0.8497], ["O", 0.3849, 0.1109, 0.6081], ["Ta", 0.2387, 0.2378, 0.9517], ["Ta", 0.5023, 0.062, 0.9214], ["Ta", 0.7383, 0.6372, 0.9102], ["O", 0.915, 0.009, 0.4691], ["O", 0.9248, 0.3738, 0.9812], ["O", 0.4552, 0.4153, 0.6866]]}, "definitions": "The barrier for holes is the channel's valence edge less the insulator's, and that for electrons is the insulator's conduction edge less the channel's. By our own rule, the glass's valence edge passes over one filled level for every 20 anions, which in oxides usually puts it 0.2 to 0.7 eV under the highest, and with nitrogen can put it further. Its conduction edge passes over up to as many empty levels that are spread over fewer than ten atoms.", "run_times": ["r²SCAN and HSE06 on the channel's crystal in our DFT code (8 atoms): 85 s on 16 vCPUs (Intel Xeon).", "melt, quench and vibrations of the glass with PET-MAD, 6 runs (104 atoms): 1,718 to 2,191 s each on 4 vCPUs (AMD EPYC).", "r²SCAN relaxation of the glass in our DFT code, 6 runs (104 atoms): 182 to 539 s each on 16 vCPUs (AMD EPYC, Intel Xeon).", "levels of the glass in our DFT code, once with HSE06 and twice with dielectric-dependent PBE0, 6 runs (104 atoms): 229 to 577 s each on 16 vCPUs (AMD EPYC, Intel Xeon).", "melt and quench of the insulator on the channel with PET-MAD, 10 runs (230 atoms): 535 to 1,407 s each on 16 vCPUs (AMD EPYC, Intel Xeon).", "r²SCAN relaxation of the stack in our DFT code, 10 runs (230 atoms): 149 to 795 s each on 16 vCPUs (AMD EPYC, Intel Xeon)."]}